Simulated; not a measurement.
{"what": "The least recoil energy that knocks O off a surface, as in sputtering and in the ion step of plasma atomic layer etching", "surface": "W(110), with half a layer of O in threefold hollows (2×1)", "kick": "It's given to the O atom, 25° from the outward normal, towards one azimuth that was drawn at random from those with no atom straight ahead.", "series": "Other records change the material, its ending, the modifier, its coverage, the kicked atoms or the angle.", "method": "Born–Oppenheimer molecular dynamics in plane-wave PAW DFT, with r²SCAN in VASP, a cutoff of 400 eV and no dipole correction. It has a shifted 2×2 mesh, Gaussian smearing of 0.2 eV, whose free energy it follows, and the PAW files O and W.", "search": "The kicked atoms are given one common velocity, and the rest start still, at 0 K. Velocity Verlet moves them on VASP's forces, with no thermostat and a time step that keeps each move under about 0.1 Å. As bonds stretch, the electrons are solved again from spin-polarised starts, and a lower state is taken. A trial near the threshold then goes back to about where that state became the lower. The energy that it still gains is added to the outward motion of the kicked atoms and their ligands. A trial ends once the leading atom has turned back, or has come clear, with whatever it carries, by 2.5 Å more than the covalent radii's sum and at least 4 Å, or by 0.8 Å less once it's over the whole slab and pulled by under 0.2 eV/Å. One that does neither in 1.6 ps or 700 steps, or that nears the slab's next image, counts as not leaving. One that is clear counts as leaving if it has energy to spare. That is its kinetic energy along the normal, less the binding that remains and the numerical drift of the total energy, of which a hot molecule, or one with atoms that weren't kicked, is charged only its rise's share. The binding comes from the slab and the fragment calculated apart, each neutral and as it stands. Kicks are tried until one that takes it off and one that doesn't lie within 6%. That assumes that a stronger kick never does less, which can fail where the atom runs into others or can take them with it. Where that seemed likely, a weaker kick was tried too.", "limits": "This is one site and one direction, and counts only the first flight. What leaves is taken to be neutral, and the electrons stay in their lowest state that was found. Their total spin is free to change, which a real flight may be too quick for, and would then cost more. There are no vibrations, which would spread the threshold, and no spin–orbit coupling, which would lower it for a heavy open-shell atom. It isn't the ion energy at which sputtering begins, since an ion passes on only part of its energy, and that has to be turned outwards.", "check_against_measurements": "Three thresholds in r²SCAN were checked against electron-beam damage. A threshold's largest part is the energy to free an atom, which was checked by 24 elements' cohesive energies, without zero-point or spin–orbit terms. In r²SCAN those are a mean of 0.36 eV (6%) off, and the differences between elements 0.51 eV (25%), of which 94% have the right sign. The three thresholds meet the marks that were set beforehand, but those differences miss theirs, of 20%, so a comparison between elemental solids is rough. Its bonds to other elements weren't checked.", "slab": "W₆₄O₈, over 113 Å². The slab was cut from the bulk crystal, with 4 atomic layers. The lowest 2 are held at the bulk's places. Its lattice is r²SCAN+rVV10's, from our DFT code. Its free atoms were relaxed in r²SCAN in VASP, to a largest force of 0.02 eV/Å.", "threshold_in_r²SCAN": {"eV": 7.93, "between_eV": [7.779, 8.207], "found": "where the spare energy vanishes, by interpolation", "the_O_leaves_just_above_it_as": "O", "ratio_to_the_frozen_removal_energy": 1.07}, "the_kicked_atoms": {"about": "In r²SCAN, before the kick. Bonds are judged by distance, up to 1.25 times the covalent radii's sum, but none is counted between a compound's cations, and only one for an H on a non-metal. Bader's charges scatter by about 0.1 e between like atoms.", "kicked_mass_Da": 16.0, "depth_of_the_O_under_the_highest_atom_Å": 0.0, "bonds_to_the_rest_Å": {"O–W": [2.05, 2.05, 2.06]}, "Bader_charges_e": {"the_kicked_O": -1.04, "mean_of_the_atoms_that_hold_it": {"W": 0.51}}}, "frozen_removal_energy": {"about": "The energy to take the kicked atoms far away with every atom frozen, theirs and the slab's, as single points on the r²SCAN structure. The slab and the free atoms are each neutral, and each the lowest that a few starting spins led to. The other methods start from r²SCAN's electronic states, and only rVV10 has long-range dispersion. Nothing relaxes, so it's more than a desorption energy.", "eV": {"r²SCAN": 7.39, "r²SCAN+rVV10": 7.5, "PBEsol": 7.95, "RPBE": 6.83}, "the_methods": "agree that it costs energy", "spread_eV": 1.11, "spread_%_of_r²SCAN's": 15.0, "moments_in_r²SCAN_μB": {"free O": 2, "the slab that is left": 0.0}}, "trials_in_r²SCAN": [{"kick_eV": 7.779, "outcome": "O comes clear, but would fall back", "after_fs": 174, "steps_calculated": 70, "highest_rise_Å": 3.03, "kinetic_energy_along_the_normal_eV": 0.01, "binding_that_remains_eV": 0.1, "spare_eV": -0.1, "gained_by_changes_of_spin_state_eV": 0.02, "drift_of_the_total_energy_%_of_the_kick": 0.3}, {"kick_eV": 8.207, "outcome": "O leaves", "after_fs": 98, "steps_calculated": 53, "highest_rise_Å": 3.22, "kinetic_energy_along_the_normal_eV": 0.29, "binding_that_remains_eV": 0.08, "spare_eV": 0.19, "gained_by_changes_of_spin_state_eV": 0.04, "drift_of_the_total_energy_%_of_the_kick": 0.3}, {"kick_eV": 8.779, "outcome": "O leaves", "after_fs": 76, "steps_calculated": 45, "highest_rise_Å": 3.29, "kinetic_energy_along_the_normal_eV": 0.72, "binding_that_remains_eV": 0.07, "spare_eV": 0.62, "gained_by_changes_of_spin_state_eV": 0.04, "drift_of_the_total_energy_%_of_the_kick": 0.2}, {"kick_eV": 11.75, "outcome": "O leaves", "after_fs": 40, "steps_calculated": 38, "highest_rise_Å": 2.97, "kinetic_energy_along_the_normal_eV": 3.17, "binding_that_remains_eV": 0.13, "spare_eV": 3.02, "gained_by_changes_of_spin_state_eV": 0.05, "drift_of_the_total_energy_%_of_the_kick": 0.2}], "the_slowest_flight_that_left": {"about": "In r²SCAN, after the kick of 8.207 eV. The rise, the kinetic energy and the pull are along the normal, for the centre of mass of the kicked atoms with any ligands that hung on them, less any that have broken away. Their moment is that within the PAW spheres, which hold only part of it.", "columns": ["fs", "rise_Å", "kinetic_energy_eV", "the_cell's_potential_energy_eV", "pull_back_eV_per_Å", "moment_μB"], "rows": [[6.62, 0.56, 4.86, 2.14, 5.21, 0.0], [13.71, 1.03, 2.47, 4.81, 4.73, 0.0], [25.24, 1.54, 1.17, 6.3, 1.66, 1.1], [40.36, 2.01, 0.58, 6.95, 0.75, 1.3], [61.8, 2.51, 0.37, 7.23, 0.21, 1.43], [88.57, 3.05, 0.31, 7.35, 0.04, 1.46]], "hardest_pull_eV_per_Å": 5.35, "at_a_rise_of_Å": 0.72, "as_O_comes_clear": {"angle_from_the_normal_deg": 49, "kinetic_energy_of_its_sideways_motion_eV": 0.39, "kinetic_energy_of_the_slab_eV": 0.2, "largest_move_of_an_atom_of_the_slab_Å": 0.15}}, "least_energy_of_a_particle_that_could_give_the_kick": {"about": "By the kinematics of one elastic head-on collision, from the r²SCAN threshold. They hold only for one direct hit from behind the atom, as by an electron that has crossed a thin foil, and aren't thresholds for a plasma's ions.", "an_ion_eV": {"He": 12.4, "Ne": 8.03, "Ar": 9.71, "Kr": 14.7, "Xe": 20.5}, "an_electron_keV": 54.9}, "tests_of_the_method": {"The frozen removal energy in r²SCAN on a Γ-centred 3×3 mesh": {"eV": 7.42, "difference_eV": 0.03, "difference_%": 0.4}}, "structure": {"about": "In Å, with atoms counted from 0.", "cell": [[10.951, 0.0, 0.0], [-3.65, 10.325, 0.0], [0.0, 0.0, 21.9]], "symbols": ["W", "W", "W", "W", "W", "W", "W", "W", "W", "W", "W", "W", "W", "W", "W", "W", "W", "W", "W", "W", "W", "W", "W", "W", "W", "W", "W", "W", "W", "W", "W", "W", "W", "W", "W", "W", "W", "W", "W", "W", "W", "W", "W", "W", "W", "W", "W", "W", "W", "W", "W", "W", "W", "W", "W", "W", "W", "W", "W", "W", "W", "W", "W", "W", "O", "O", "O", "O", "O", "O", "O", "O"], "positions": [[0.913, 1.291, 2.0], [0.0, 3.872, 2.0], [-0.913, 6.453, 2.0], [-1.825, 9.034, 2.0], [3.65, 1.291, 2.0], [2.738, 3.872, 2.0], [1.825, 6.453, 2.0], [0.913, 9.034, 2.0], [6.388, 1.291, 2.0], [5.476, 3.872, 2.0], [4.563, 6.453, 2.0], [3.65, 9.034, 2.0], [9.126, 1.291, 2.0], [8.213, 3.872, 2.0], [7.301, 6.453, 2.0], [6.388, 9.034, 2.0], [1.825, 2.581, 4.235], [0.913, 5.162, 4.235], [0.0, 7.744, 4.235], [2.738, 0.0, 4.235], [4.563, 2.581, 4.235], [3.65, 5.162, 4.235], [2.738, 7.744, 4.235], [5.476, 0.0, 4.235], [7.301, 2.581, 4.235], [6.388, 5.162, 4.235], [5.476, 7.744, 4.235], [8.213, 0.0, 4.235], [-0.913, 2.581, 4.235], [-1.825, 5.162, 4.235], [-2.738, 7.744, 4.235], [0.0, 0.0, 4.235], [2.718, 3.888, 6.457], [1.805, 6.469, 6.458], [0.893, 9.051, 6.457], [3.63, 1.307, 6.458], [5.466, 3.883, 6.503], [4.553, 6.464, 6.504], [3.641, 9.045, 6.503], [6.379, 1.302, 6.504], [8.194, 3.888, 6.457], [7.281, 6.469, 6.458], [6.368, 9.051, 6.457], [9.106, 1.307, 6.458], [-0.009, 3.883, 6.503], [-0.922, 6.464, 6.504], [-1.834, 9.045, 6.503], [0.903, 1.302, 6.504], [3.543, 5.25, 8.65], [2.631, 7.832, 8.649], [5.369, 0.087, 8.65], [4.456, 2.669, 8.649], [6.414, 5.128, 8.712], [5.502, 7.71, 8.712], [4.589, 10.291, 8.712], [7.327, 2.548, 8.712], [9.019, 5.25, 8.65], [8.107, 7.832, 8.649], [10.844, 0.087, 8.65], [9.932, 2.669, 8.649], [0.938, 5.128, 8.712], [0.026, 7.71, 8.712], [-0.887, 10.291, 8.712], [1.852, 2.548, 8.712], [4.99, 6.066, 9.851], [4.078, 8.647, 9.851], [6.815, 0.904, 9.851], [5.903, 3.485, 9.851], [-0.486, 6.066, 9.851], [-1.398, 8.647, 9.85], [1.34, 0.904, 9.851], [0.428, 3.485, 9.851]], "held_atoms": [0, 1, 2, 3, 4, 5, 6, 7, 8, 9, 10, 11, 12, 13, 14, 15, 16, 17, 18, 19, 20, 21, 22, 23, 24, 25, 26, 27, 28, 29, 30, 31], "kicked_atoms": [64], "direction_of_the_kick": [-0.169, 0.387, 0.906], "moves_of_over_0.2_Å_by_the_end_of_the_trial_at_8.207_eV": {"O 64": [-0.49, 2.49, 3.22]}}, "run_times": ["r²SCAN relaxation in VASP (72 atoms): 1,340 s on 32 vCPUs (AMD EPYC).", "single point in VASP (r²SCAN), 8 runs (71 to 72 atoms): 288 to 937 s each on 32 vCPUs (AMD EPYC).", "single points of a free atom or molecule in VASP, in several spin states (r²SCAN) (1 atoms): 37 s on 16 vCPUs (AMD EPYC).", "a leg of a r²SCAN trajectory in VASP, 15 runs (72 atoms): 4,036 to 9,381 s each on 32 vCPUs (AMD EPYC, Intel Xeon).", "single points in VASP (r²SCAN, r²SCAN+rVV10, PBEsol, RPBE), 2 runs (71 to 72 atoms): 447 to 963 s each on 32 vCPUs (AMD EPYC, Intel Xeon).", "single points of a free atom or molecule in VASP, in several spin states (r²SCAN, r²SCAN+rVV10, PBEsol, RPBE) (1 atoms): 45 s on 16 vCPUs (AMD EPYC).", "r²SCAN single point in VASP, with Bader's charges by critic2 (72 atoms): 254 s on 32 vCPUs (AMD EPYC)."]}